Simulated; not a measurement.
{"formula": "SrMg9Al2", "space_group": "I4_1/amd", "property": "surface energy and work function", "of": {"face": "(1 1 0)", "terminations": ["SrMg, with 2 Mg at 0.67 Å beneath it as cut", "2 Mg, with 2 Mg at 0.84 Å and 2 Al at 1.48 Å beneath it as cut"]}, "method": {"name": "r²SCAN on a slab", "program": "dft", "known_error": "In our r²SCAN tests, work functions were 0.2 eV too low on average and up to 0.7 (37 faces of 16 crystals), and five elements' mean surface energies within 21% of measurement; compounds' are untested."}, "notes": ["The surface stress is rough: in our test on one face of a metal, it went from 0.8 to 1.9 N/m with the mesh and the thickness.", "The slab's two sides differ, so its energy and stress are their means, and any pair of numbers is in the order of the terminations.", "The slab is bare and stoichiometric. A learned potential (PET-OMat) chose its cut and starting positions, from which r²SCAN relaxed it, with its middle held. A reconstruction may have been missed, and no other thickness was tried."], "structure": {"origin_choice": 2, "cell": {"a": 12.123, "c": 7.771}, "sites": [["Sr", "4a", 0, 0.75, 0.125], ["Mg", "4b", 0, 0.25, 0.375], ["Mg", "32i", 0.1233, 0.049, 0.1848], ["Al", "8d", 0, 0, 0.5]], "relaxed_in": "r²SCAN", "starting_structure": "a calculated one from the Alexandria database", "slab": {"atoms": 48, "thickness_A": 17.1, "surface_cell": {"a": 7.77, "b": 9.41, "gamma": 65.6}}}, "values": {"mean_surface_energy_J_per_m2": 0.76, "work_function_eV": [3.33, 3.43], "mean_tensile_surface_stress_averaged_over_directions_N_per_m": 0.8, "outer_atoms_move_out_from_slab_middle_A": [{"Sr": -0.32, "Mg": -0.2}, {"Mg": -0.14}]}, "ground_state": {"method": "r²SCAN", "program": "dft", "energy_above_hull_meV_per_atom": 18, "magnetic_order": "none"}, "notes_on_the_results": {"notes": ["The cut breaks 24.0 Mg–Mg (3.03 to 3.24 Å), 12.0 Sr–Mg (3.74 to 3.95 Å) and 9.0 Mg–Al (2.93 to 3.18 Å) bonds per nm², for the two new faces together.", "Another cut of this face gives 0.75 J/m²."]}, "run_times": {"this_property": ["The learned potential PET-OMat, first guess at the structure, which DFT may not use (24 atoms): 11 s on 4 vCPUs (AMD EPYC).", "The learned potential PET-OMat, screening and relaxations of candidate slabs, 3 runs (at most 112 atoms): from 2.1 min (1 face) to 7.7 min (13 faces) on 16 vCPUs (AMD EPYC), summing to 12 min.", "r²SCAN relaxation in a fixed cell, 7 runs (cell with vacuum): from 58 s (48 atoms, 16 k-points, 4 steps) to 5.2 min (96 atoms, 15 k-points, 5 steps) on 16 vCPUs (Intel Xeon), summing to 17 min.", "r²SCAN single point, 12 runs: from 48 s (24 atoms, 385 k-points) to 5.4 min (96 atoms, 28 k-points, cell with vacuum) on 16 vCPUs, summing to 29 min.", "Together these used 15 vCPU-hours.", "These runs were for 7 cuts of its faces together."]}}